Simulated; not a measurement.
{"formula": "NiPt", "space_group": "P1", "property": "plasma frequency and Fermi velocity", "method": {"name": "r²SCAN", "program": "The DFT code and BoltzTraP2 26.3.1", "known_error": "In our tests on 28 metals, its plasma frequencies missed the measured ones by 13% in the median and were mostly too high, most of all in the magnets Fe and FeSn, at 1.7 and 2.6 times the measured."}, "notes": ["BoltzTraP2 interpolated the bands from 4999 irreducible k-points. The sums over the Fermi surface are at 300 K, without spin–orbit coupling. The plasma frequency is Drude's, unscreened. All electrons are taken to have one mean free path λ, which isn't calculated. Correlations that make electrons heavier are left out.", "These are the figures of the magnetic order that is given, and can change much with that order.", "The remaining notes are on the crystal's structure and ground state.", "r²SCAN can give a metal moments that are too large, or that the real one lacks, and can choose the wrong order."], "caution": "The crystal's structure or ground state is in some doubt; see the notes after the results.", "structure": {"cell": {"a": 4.612, "b": 5.961, "c": 6.472, "alpha": 111.17, "beta": 90.3, "gamma": 104.93}, "sites": [["Ni", "1a", 0, 0, 0], ["Ni", "1a", 0.0738, 0.7521, 0.581], ["Ni", "1a", 0.158, 0.5134, 0.1659], ["Ni", "1a", 0.321, 1.0031, 0.324], ["Ni", "1a", 0.4014, 0.7596, 0.9226], ["Ni", "1a", 0.5635, 0.2488, 0.0812], ["Pt", "1a", 0.2383, 0.2481, 0.7607], ["Pt", "1a", 0.4787, 0.5015, 0.4901], ["Pt", "1a", 0.6511, 0.9969, 0.6774], ["Pt", "1a", 0.742, 0.7582, 0.2444], ["Pt", "1a", 0.8336, 0.5117, 0.8364], ["Pt", "1a", 0.899, 0.2532, 0.3952]], "relaxed_in": "r²SCAN", "starting_structure": "a calculated one from the Alexandria database"}, "values": {"plasma_frequency_eV": 4.31, "rms_fermi_velocity_1e5_m_per_s": 3.38, "resistivity_times_mean_free_path_1e-16_ohm_m2": 11.6, "lowest_plasma_frequency_eV": 4.02, "highest_plasma_frequency_eV": 4.49, "resistivity_times_mean_free_path_along_best_axis_1e-16_ohm_m2": 10.9, "resistivity_times_mean_free_path_along_worst_axis_1e-16_ohm_m2": 12.4, "spin_polarisation_of_current_percent": 49}, "ground_state": {"method": "r²SCAN", "program": "dft", "energy_above_hull_meV_per_atom": 54, "magnetic_order": "ferromagnetic"}, "notes_on_the_results": {"notes": ["The plasma frequency is 4.49 eV at 9° from [01−1], 4.40 at 23° from the normal to the bc plane and 4.02 at 8° from [1−1−1], with a root mean square of 4.31.", "The resistivity times λ is 10.9 × 10⁻¹⁶ Ω m² at 22° from [101], 11.8 at 13° from b and 12.4 at 3° from [10−1], with a harmonic mean of 11.6.", "The mean plasma frequency is 3.72 eV for the majority spin and 2.18 eV for the minority spin, which add in squares. In these sums the two spins have 0.16 and 0.67 states per eV and atom, with root-mean-square velocities of 6.68 and 1.90 × 10⁵ m/s. With one relaxation time, the current's spin polarisation is 49%, in favour of the majority spin.", "The remaining notes are on the crystal's structure and ground state.", "The crystal lies 54 meV per atom above another structure of this formula, one from the Materials Project in space group P4/mmm."]}, "run_times": {"this_property": ["r²SCAN single point with band energies, 27 runs (12 atoms, 616 k-points, spin-polarised): from 1.8 min (bands at 242 k-points) to 4.8 min (bands at 320 k-points) on 16 vCPUs, summing to 88 min.", "BoltzTraP2, band interpolation and Boltzmann transport, 3 runs (12 atoms): from 18 s (23 bands, 242 irreducible k-points) to 28 s (24 bands, 1,802 irreducible k-points) on 4 vCPUs (Intel Xeon), summing to 65 s.", "BoltzTraP2, band interpolation and Boltzmann transport (12 atoms, 23 bands, 4,999 irreducible k-points): 69 s on 32 vCPUs (AMD EPYC).", "Together these used 24 vCPU-hours."]}}